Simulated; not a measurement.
{"formula": "LaScO3", "space_group": "P6_3/mmc", "property": "electric field gradients and quadrupole couplings", "method": {"name": "r²SCAN", "program": "dft", "known_error": "In our tests on 74 crystals, 83 quadrupole couplings of various elements lay typically 10% from the measured ones, and within 25% four times in five, though small ones can be far off."}, "notes": ["The gradients are for atoms at rest. Vzz is the tensor's principal value of largest size. A coupling is the size of eQVzz/h, for the isotope's tabulated quadrupole moment Q (Stone, IAEA, INDC(NDS)-0833, 2021). A site's number counts its element's sites in the structure's order.", "The remaining notes are on the crystal's structure and ground state.", "The gap in r²SCAN is typically 20 to 30% too narrow, by our tests."], "values": {"sites": {"La": {"Vzz_1e21_V_per_m2": 19.2, "asymmetry": 0.0, "isotope": "139La", "quadrupole_coupling_size_MHz": 95.6, "highest_NQR_line_MHz": 20.5}, "Sc": {"Vzz_1e21_V_per_m2": -9.51, "asymmetry": 0.0, "Vzz_axis": "along c (towards a neighbouring O)", "isotope": "45Sc", "quadrupole_coupling_size_MHz": 50.6, "highest_NQR_line_MHz": 10.8}, "O1": {"Vzz_1e21_V_per_m2": -3.18, "asymmetry": 0.0, "isotope": "17O", "quadrupole_coupling_size_MHz": 1.97, "highest_NQR_line_MHz": 0.591}, "O2": {"Vzz_1e21_V_per_m2": -0.61, "asymmetry": 0.0, "isotope": "17O", "quadrupole_coupling_size_MHz": 0.378, "highest_NQR_line_MHz": 0.113}}}, "structure": {"cell": {"a": 3.759, "c": 12.324}, "sites": [["La", "2a", 0, 0, 0], ["Sc", "2c", "1/3", "2/3", 0.25], ["O", "2b", 0, 0, 0.25], ["O", "4f", "1/3", "2/3", 0.0859]], "relaxed_in": "r²SCAN", "starting_structure": "a calculated one from the Alexandria database"}, "ground_state": {"method": "r²SCAN", "program": "dft", "energy_above_hull_meV_per_atom": 105, "magnetic_order": "none"}, "notes_on_the_results": {"notes": ["The remaining notes are on the crystal's structure and ground state.", "The crystal lies 105 meV per atom above another structure of this formula, a measured one (COD 1532823) in space group Pnma."]}, "run_times": {"this_property": ["r²SCAN single point with electric field gradients (10 atoms, 300 k-points): 6 s on 4 vCPUs (AMD EPYC)."]}}